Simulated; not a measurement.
{"formula": "Pd2RhSb", "space_group": "P4/mmm", "property": "plasma frequency and Fermi velocity", "method": {"name": "r²SCAN", "program": "The DFT code and BoltzTraP2 26.3.1", "known_error": "In our tests on 28 metals, its plasma frequencies missed the measured ones by 13% in the median and were mostly too high, most of all in the magnets Fe and FeSn, at 1.7 and 2.6 times the measured."}, "notes": ["BoltzTraP2 interpolated the bands from 720 irreducible k-points. The sums over the Fermi surface are at 300 K, without spin–orbit coupling. The plasma frequency is Drude's, unscreened. All electrons are taken to have one mean free path λ, which isn't calculated. Correlations that make electrons heavier are left out."], "structure": {"cell": {"a": 3.925, "c": 4.105}, "sites": [["Pd", "2e", 0, 0.5, 0.5], ["Rh", "1a", 0, 0, 0], ["Sb", "1c", 0.5, 0.5, 0]], "relaxed_in": "r²SCAN", "starting_structure": "a calculated one from the Alexandria database"}, "values": {"plasma_frequency_eV": 2.51, "rms_fermi_velocity_1e5_m_per_s": 3.56, "resistivity_times_mean_free_path_1e-16_ohm_m2": 28.6, "lowest_plasma_frequency_eV": 2.35, "highest_plasma_frequency_eV": 2.59, "resistivity_times_mean_free_path_along_best_axis_1e-16_ohm_m2": 28.3, "resistivity_times_mean_free_path_along_worst_axis_1e-16_ohm_m2": 29.1}, "ground_state": {"method": "r²SCAN", "program": "dft", "energy_above_hull_meV_per_atom": 75, "magnetic_order": "none"}, "notes_on_the_results": {"notes": ["The plasma frequency is 2.59 eV in the ab plane and 2.35 along c, with a root mean square of 2.51. On their own k-mesh, these sums have 0.30 states per eV and atom at the Fermi level.", "The resistivity times λ is 28.3 × 10⁻¹⁶ Ω m² in the ab plane and 29.1 along c, with a harmonic mean of 28.6."]}, "run_times": {"this_property": ["r²SCAN single point with band energies, 5 runs (4 atoms, 686 k-points): from 11 s (bands at 120 k-points) to 17 s (bands at 720 k-points) on 4 vCPUs (AMD EPYC), summing to 73 s.", "BoltzTraP2, band interpolation and Boltzmann transport, 3 runs (4 atoms, 5 bands): from 6 s (120 irreducible k-points) to 11 s (720 irreducible k-points) on 4 vCPUs (AMD EPYC), summing to 23 s.", "Together these used 6.4 vCPU-minutes."]}}